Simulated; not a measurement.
{"formula": "YAgMo2O8", "space_group": "I-4m2", "property": "relaxed structure and formation energy", "method": {"name": "r²SCAN", "program": "dft", "known_error": "On oxides and halides in our tests, it missed measured formation enthalpies by 0.07 eV per atom and volumes by 1% on average. Its competing phases and elements may have used any of our builds. Put on one zero, their energies agreed within 0.13 meV per atom in nine of ten, but about one magnetic run in fifty ended in another state."}, "notes": ["A learned potential took the relaxation's first steps, and DFT finished it. No distortion of lower symmetry was looked for, except any that an order of spins or orbitals brings, so the crystal may be unstable against one.", "The hull is built from a list of measured and predicted phases of these elements, in the same method. Most of those were relaxed by a learned potential and then loosely by DFT, which in a few left the potential's cell as it was.", "In our tests the cohesive energies of 22 transition metals missed by 0.4 eV per atom on average, and a compound carries its elements' errors in proportion.", "A label such as Mo1 counts that element's sites, in the structure's order.", "The formation energy is relative to fcc Ag, hcp Y (ferromagnetic in r²SCAN, unlike the real metal; the moments lower that metal by about 40 meV per Y atom), bcc Mo and O₂ molecules.", "r²SCAN puts Cu's and Ag's filled d levels too high, so such a compound's gap is typically 0.8 to 1.5 eV too narrow, and can close."], "values": {"formation_energy_eV_per_atom": -2.285, "energy_above_hull_meV_per_atom": 39, "cohesive_energy_eV_per_atom": 5.7, "band_gap_eV": 2.08, "gap_is_direct": true, "least_direct_gap_eV": 2.08, "density_g_per_cm3": 4.86, "volume_Å3_per_atom": 14.72, "magnetic_order": "none", "dimensions_of_bonding": 3, "is_polar": false, "nearest_neighbours_Å": {"Mo–O": 1.77, "Y–O": 2.31, "Ag–O": 2.38}, "neighbours": {"Ag": "8 O (4 at 2.38 and 4 at 2.71 Å)", "Y": "8 O (4 at 2.31 and 4 at 2.50 Å) [YO₈ triangular dodecahedron]", "Mo1": "4 O at 1.77 Å [MoO₄ tetrahedron]", "Mo2": "4 O at 1.77 Å [MoO₄ tetrahedron, angles 99 to 115°]", "O1": "1 Mo at 1.77 Å, 1 Y at 2.31 Å and 1 Ag at 2.71 Å", "O2": "1 Mo at 1.77 Å, 1 Ag at 2.38 Å and 1 Y at 2.50 Å"}, "shortest_distances_of_other_pairs_Å": {"Ag–Mo": 3.26, "Y–Mo": 3.26}, "lowest_mixture_of_other_formulas": [{"formula": "Y2Mo3O12", "space_group": "C2/c", "share_of_atoms": 0.708, "formation_energy_eV_per_atom": -2.729, "structure_is_by_analogy": true}, {"formula": "Ag2MoO4", "space_group": "Fd-3m", "share_of_atoms": 0.292, "formation_energy_eV_per_atom": -1.314, "structure_is_from": "the Materials Project"}], "energy_above_that_mixture_meV_per_atom": 31}, "structure": {"cell": {"a": 7.357, "c": 6.527}, "sites": [["Ag", "2a", 0, 0, 0], ["Y", "2c", 0, 0.5, 0.25], ["Mo", "2b", 0, 0, 0.5], ["Mo", "2d", 0, 0.5, 0.75], ["O", "8i", 0.1991, 0, 0.6514], ["O", "8i", 0.3175, 0, 0.0729]], "relaxed_in": "r²SCAN", "before_relaxation": {"source": "a calculated one from the Alexandria database", "space_group": "I-4m2", "cell": {"a": 7.472, "c": 6.609}, "sites": [["Ag", "2a", 0, 0, 0], ["Y", "2c", 0, 0.5, 0.25], ["Mo", "2b", 0, 0, 0.5], ["Mo", "2d", 0, 0.5, 0.75], ["O", "8i", 0.2002, 0, 0.6512], ["O", "8i", 0.3174, 0, 0.0717]]}}, "notes_on_the_results": {"notes": ["Through its 8 O, Ag shares edges with 4 Y and 2 Mo, and corners with 4 Mo. Through its 8 O, Y shares edges with 4 Ag and 2 Mo, and corners with 4 Mo. Through its 4 O, Mo1 shares edges with 2 Ag, and corners with 4 Y. Through its 4 O, Mo2 shares edges with 2 Y, and corners with 4 Ag.", "The crystal lies 39 meV per atom above another structure of this formula, one built by analogy with a form of YAgW₂O₈, in space group C2/m. That structure has a formation energy of −2.324 eV per atom and 12.6 Å³ per atom, and is listed with 24 atoms in its primitive cell. On its own mesh of k-points, that structure's gap is 2.6 eV in r²SCAN.", "No moments survive from a start with parallel spins.", "The band gap is direct, at Γ."]}, "run_times": {"relaxation_and_ground_state": ["The learned potential PET-MAD, first guess at the structure, which DFT may not use (12 atoms): 9 s on 4 vCPUs (Intel Xeon).", "r²SCAN single point, 2 runs (12 atoms): 12 s (45 k-points, spin-polarised) and 13 s (6×6×6 k-mesh) on 4 vCPUs.", "r²SCAN relaxation (12 atoms, 45 k-points, 5 steps): 11 s on 4 vCPUs (AMD EPYC).", "r²SCAN single point with band energies, 2 runs (12 atoms, 45 k-points): 4 s (bands at 3 k-points) and 11 s (bands at 60 k-points) on 4 vCPUs (Intel Xeon).", "Together these used 4.0 vCPU-minutes."]}}